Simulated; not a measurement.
{"formula": "CaSn(BO3)2", "space_group": "R-3", "property": "dielectric response", "method": {"name": "r²SCAN perturbation theory, at 0 K", "program": "dft", "known_error": "In our tests against measurements, in r²SCAN, electronic permittivities of main-group and closed-shell compounds were typically 4% too high (65 crystals), and static ones under 20 were 4% off (85, mostly measured at room temperature)."}, "notes": ["The indices and the reflectance, at normal incidence, hold well below the gap and above the vibrations, and the polarisability is by Clausius and Mossotti's relation. A single permittivity is a mean over directions, and the single index and the reflectance follow from the mean electronic permittivity. The principal indices are listed lowest first, and the birefringence is their spread.", "Tensors have x along a and y in the plane of a and b, and a Born tensor is that of the atom at its site's listed position, with a row for each direction of the field.", "The listed frequencies are harmonic, at Γ and transverse, with each degenerate set given once. Stability away from Γ wasn't calculated.", "The values leave out spin–orbit coupling.", "The remaining notes are on the crystal's structure and ground state.", "The gap in r²SCAN is typically 20 to 30% too narrow, by our tests."], "values": {"static_permittivity": 8.54, "electronic_permittivity": 3.09, "ionic_permittivity": 5.45, "refractive_index": 1.76, "principal_refractive_indices": [1.677, 1.798, 1.798], "birefringence": 0.121, "reflectance_below_the_gap": 0.076, "electronic_polarisability_Å3_per_formula_unit": 10.8, "static_permittivity_tensor": [[9.02, 0, 0], [0, 9.02, 0], [0, 0, 7.57]], "electronic_permittivity_tensor": [[3.23, 0, 0], [0, 3.23, 0], [0, 0, 2.81]], "born_charges_e": [{"site": "Ca", "mean": 2.54, "tensor": [[2.41, -0.02, 0], [0.02, 2.41, 0], [0, 0, 2.81]]}, {"site": "Sn", "mean": 4.1, "tensor": [[4.34, 0.26, 0], [-0.26, 4.34, 0], [0, 0, 3.62]]}, {"site": "B", "mean": 2.17, "tensor": [[2.91, -0.33, 0], [0.33, 2.91, 0], [0, 0, 0.7]]}, {"site": "O", "mean": -1.83, "tensor": [[-2.02, 0.62, 0.32], [0.49, -2.17, 0.06], [0.28, 0.07, -1.31]]}], "infrared_active_frequencies_cm-1": [170, 196, 238, 289, 376, 402, 659, 727, 959, 1241], "permittivity_that_each_adds": [1.38, 1.19, 0.8, 0.02, 1.08, 0.25, 0.06, 0.13, 0.0, 0.54], "other_optical_frequencies_cm-1": [215, 276, 386, 445, 646, 747, 958, 1238], "highest_polar_longitudinal_frequency_cm-1": 1397}, "measured": ["The measured refractive index is 1.66, for visible light polarised along c (quoted by Fleischer et al., U.S. Geological Survey Bulletin 1627, 1984).", "The measured refractive index is 1.778, for visible light polarised in the basal plane (quoted by Fleischer et al., U.S. Geological Survey Bulletin 1627, 1984).", "An index that is measured with visible or near-infrared light lies above its long-wavelength limit, and the more so the nearer the light is to the gap.", "Measured: refractive index 1.66 (nordenskiöldine, at 589 nm, along c).", "Measured: refractive index 1.778 (nordenskiöldine, at 589 nm, in the basal plane).", "Measured: refractive index 1.66 (nordenskiöldine, dolomite type, at 589 nm, along c, natural mineral).", "Measured: size of the birefringence 0.118 (nordenskioldine)."], "structure": {"cell": {"a": 4.867, "c": 16.107}, "sites": [["Ca", "3a", 0, 0, 0], ["Sn", "3b", 0, 0, 0.5], ["B", "6c", 0, 0, 0.2395], ["O", "18f", 0.0291, 0.733, 0.2419]], "relaxed_in": "r²SCAN", "starting_structure": "a measured one from the Crystallography Open Database"}, "ground_state": {"method": "r²SCAN", "program": "dft", "energy_above_hull_meV_per_atom": 0, "magnetic_order": "none"}, "notes_on_the_results": {"notes": ["Of the 5.45 that the ions add to the mean permittivity, 1.38 comes from the vibration at 170 cm⁻¹ (kinetic energy 46% Ca, 42% O and 11% Sn), 1.19 from that at 196 cm⁻¹ (65% O and 28% Ca) and 1.08 from that at 376 cm⁻¹ (67% O and 21% Sn). The polar vibrations' mean frequency, weighted by what each adds and taken over inverse squares, is 230 cm⁻¹.", "The lowest optical vibration's kinetic energy is 46% Ca, 42% O and 11% Sn, and the highest one's 74% B and 26% O.", "The structure's symmetry forbids piezoelectricity."]}, "run_times": {"this_property": ["r²SCAN DFPT Γ-point phonons, permittivity and Born charges with their ground state (10 atoms, 98 k-points): 94 s on 16 vCPUs (Intel Xeon)."]}}